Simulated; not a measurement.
{"formula": "CaZr4Se8", "space_group": "R-3m", "property": "relaxed structure and formation energy", "method": {"name": "r²SCAN+rVV10", "program": "dft", "known_error": "On compounds with a large volume per atom in our tests, it missed measured formation enthalpies by 0.06 eV per atom and volumes by 1.7% on average. Its competing phases and elements may have used any of our builds. Put on one zero, their energies agreed within 0.13 meV per atom in nine of ten, but about one magnetic run in fifty ended in another state."}, "notes": ["A learned potential took the relaxation's first steps, and DFT finished it. No distortion of lower symmetry was looked for, except any that an order of spins or orbitals brings, so the crystal may be unstable against one.", "The hull is built from a list of measured and predicted phases of these elements, in the same method. Most of those were relaxed by a learned potential and then loosely by DFT, which in a few left the potential's cell as it was.", "In our tests the cohesive energies of 22 transition metals missed by 0.4 eV per atom on average, and a compound carries its elements' errors in proportion.", "The states at the Fermi level are averaged over about 0.1 eV.", "A label such as Zr1 counts that element's sites, in the structure's order.", "The formation energy is relative to fcc Ca, ω-Zr (lower in r²SCAN+rVV10 than its usual form) and trigonal Se.", "Our list of phases has no other structure of this formula, so none was compared."], "values": {"formation_energy_eV_per_atom": -1.693, "energy_above_hull_meV_per_atom": 7, "cohesive_energy_eV_per_atom": 5.37, "band_gap_eV": 0.0, "states_at_fermi_level_per_eV_per_atom": 0.35, "unenhanced_sommerfeld_coefficient_mJ_per_K2_per_mol_of_atoms": 0.83, "density_g_per_cm3": 5.12, "volume_Å3_per_atom": 25.87, "magnetic_order": "none", "dimensions_of_bonding": 3, "is_polar": false, "nearest_neighbours_Å": {"Zr–Se": 2.68, "Ca–Se": 2.85}, "neighbours": {"Ca": "6 Se at 2.85 Å [CaSe₆ octahedron, angles 85 to 95°]", "Zr1": "6 Se at 2.68 Å [ZrSe₆ octahedron]", "Zr2": "6 Se (2 at 2.70 and 4 at 2.73 Å) [ZrSe₆ octahedron]", "Se1": "3 Zr at 2.70 Å", "Se2": "3 Zr (1 at 2.68 and 2 at 2.73 Å) and 1 Ca at 2.85 Å"}, "shortest_distances_of_other_pairs_Å": {"Zr–Zr": 3.77}, "lowest_mixture_of_other_formulas": [{"formula": "ZrSe2", "space_group": "P-3m1", "share_of_atoms": 0.462, "formation_energy_eV_per_atom": -1.57, "structure_is_from": "the Materials Project"}, {"formula": "Zr2Se3", "space_group": "Cc", "share_of_atoms": 0.385, "formation_energy_eV_per_atom": -1.602, "structure_is_by_analogy": true}, {"formula": "CaSe", "space_group": "Fm-3m", "share_of_atoms": 0.154, "formation_energy_eV_per_atom": -2.337, "structure_is_from": "the Materials Project"}], "energy_above_that_mixture_meV_per_atom": 7}, "structure": {"cell": {"a": 7.549, "c": 20.448}, "sites": [["Ca", "3a", 0, 0, 0], ["Zr", "3b", 0, 0, 0.5], ["Zr", "9d", 0.5, 0, 0.5], ["Se", "6c", 0, 0, 0.2442], ["Se", "18h", 0.1636, 0.8364, 0.579]], "relaxed_in": "r²SCAN+rVV10", "before_relaxation": {"source": "a calculated one from the Alexandria database", "space_group": "R-3m", "cell": {"a": 7.567, "c": 21.2}, "sites": [["Ca", "3a", 0, 0, 0], ["Zr", "3b", 0, 0, 0.5], ["Zr", "9d", 0.5, 0, 0.5], ["Se", "6c", 0, 0, 0.2422], ["Se", "18h", 0.1641, 0.8359, 0.5775]]}}, "notes_on_the_results": {"notes": ["Through its 6 Se, Ca shares edges with 6 Zr, and corners with 6 Zr. Through its 6 Se, Zr1 shares edges with 6 Zr, and corners with 6 Ca. Through its 6 Se, Zr2 shares edges with 2 Ca and 6 Zr.", "The relaxed crystal is itself among the listed phases, one from Alexandria.", "No lower state came from starting with parallel or opposed spins."]}, "run_times": {"relaxation_and_ground_state": ["The learned potential PET-MAD, first guess at the structure, which DFT may not use (13 atoms): 14 s on 4 vCPUs (AMD EPYC).", "r²SCAN+rVV10 single point, 9 runs: from 10 s (13 atoms, 3×3×3 k-mesh, spin-polarised) to 2.1 min (13 atoms, 100 k-points, spin-polarised, light settings) on 4 vCPUs, summing to 5.1 min.", "r²SCAN+rVV10 single point, 2 runs (13 atoms, 100 k-points, spin-polarised, light settings): 4 to 6 s each on 16 vCPUs.", "r²SCAN+rVV10 relaxation (13 atoms, 5×5×5 k-mesh, 6 steps): 20 s on 4 vCPUs (AMD EPYC 9R45).", "r²SCAN+rVV10 single point with band energies (13 atoms, 162 k-points, bands at 90 k-points): 47 s on 4 vCPUs (Intel Xeon 6975P-C).", "Together these used 29 vCPU-minutes."]}}